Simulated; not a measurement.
{"formula": "La3UO6Cl3", "space_group": "P6_3/m", "property": "relaxed structure and formation energy", "method": {"name": "r²SCAN", "program": "dft", "known_error": "On compounds of Pa to Cm in our tests, with or without rVV10, it missed over 50 measured formation enthalpies by 0.07 to 0.08 eV per atom and 147 volumes by 2.2% on average."}, "notes": ["A learned potential took the relaxation's first steps, and DFT finished it. No distortion of lower symmetry was looked for, except any that an order of spins or orbitals brings, so the crystal may be unstable against one.", "The values with spin–orbit coupling rest on a further run, with no atom moved. All the others leave it out. With Pa to Cm we haven't tested the coupling's effect on the formation energy against measurement, and it can differ much between functionals and between programs.", "The hull is built from a list of measured and predicted phases of these elements, in the same method. Most of those were relaxed by a learned potential and then loosely by DFT, which in a few left the potential's cell as it was.", "In our tests the cohesive energies of Th to Cm missed by up to 1 eV per atom.", "Our list of phases has no other structure of this formula, so none was compared.", "Uranium has no stable isotope, so this crystal is radioactive.", "Where empty 5f levels set the gap, that in r²SCAN can be far narrower than a hybrid functional's, and we haven't tested it against measurement.", "With spin–orbit coupling a gap in r²SCAN is usually too narrow, so it needn't be nearer the real one than the gap without."], "structure": {"cell": {"a": 9.564, "c": 5.632}, "sites": [["La", "6h", 0.405, 0.0898, 0.25], ["U", "2c", "1/3", "2/3", 0.25], ["O", "12i", 0.1531, 0.5193, 0.0095], ["Cl", "6h", 0.0578, 0.8075, 0.25]], "relaxed_in": "r²SCAN", "before_relaxation": {"source": "a calculated one from the Materials Project", "space_group": "P6_3/m", "cell": {"a": 9.605, "c": 5.652}, "sites": [["La", "6h", 0.4054, 0.0893, 0.25], ["U", "2c", "1/3", "2/3", 0.25], ["O", "12i", 0.1526, 0.5192, 0.0091], ["Cl", "6h", 0.0582, 0.8087, 0.25]]}}, "values": {"formation_energy_eV_per_atom": -3.456, "energy_above_hull_meV_per_atom": 0, "cohesive_energy_eV_per_atom": 6.39, "band_gap_eV": 1.85, "gap_is_direct": true, "least_direct_gap_eV": 1.85, "density_g_per_cm3": 6.38, "volume_Å3_per_atom": 17.16, "magnetic_order": "none", "formation_energy_with_spin_orbit_eV_per_atom": -3.478, "band_gap_with_spin_orbit_eV": 1.66, "least_direct_gap_with_spin_orbit_eV": 1.66, "dimensions_of_bonding": 3, "is_polar": false, "nearest_neighbours_Å": {"U–O": 2.09, "La–O": 2.44, "La–Cl": 3.06}, "neighbours": {"La": "6 O (2 at 2.44, 2 at 2.55 and 2 at 2.73 Å) and 4 Cl (1 at 3.06, 1 at 3.10 and 2 at 3.12 Å)", "U": "6 O at 2.09 Å [UO₆ trigonal prism]", "O": "1 U at 2.09 Å and 3 La (1 at 2.44, 1 at 2.55 and 1 at 2.73 Å)", "Cl": "4 La (1 at 3.06, 1 at 3.10 and 2 at 3.12 Å)"}, "shortest_distances_of_other_pairs_Å": {"La–U": 3.71}, "lowest_mixture_of_other_formulas": [{"formula": "LaOCl", "space_group": "P4/nmm", "share_of_atoms": 0.462, "formation_energy_eV_per_atom": -3.51, "structure_is_from": "the Materials Project"}, {"formula": "La2U3O12", "space_group": "C2/m", "share_of_atoms": 0.436, "formation_energy_eV_per_atom": -3.501, "structure_is_from": "our own calculations"}, {"formula": "LaCl3", "space_group": "P6_3/m", "share_of_atoms": 0.103, "formation_energy_eV_per_atom": -2.794, "structure_is_from": "the Materials Project"}], "energy_above_that_mixture_meV_per_atom": -24}, "notes_on_the_results": {"notes": ["Through its 6 O and 4 Cl, La shares faces with 4 La, edges with 4 La and 3 U, and corners with 4 La. Through its 6 O, U shares edges with 9 La.", "The formation energy is relative to double hcp La, α-U, O₂ molecules and Cl₂ molecules.", "The relaxed crystal is itself among the listed phases, one from the Materials Project, and the Materials Project or the COD lists a sample in its space group.", "No moments survive from a start with parallel spins.", "The band gap is direct, at Γ."]}, "run_times": {"relaxation_and_ground_state": ["r²SCAN single point, 2 runs (26 atoms): 13 s (16 k-points) and 55 s (36 k-points, spin-polarised) on 4 vCPUs (AMD EPYC).", "r²SCAN single point (26 atoms, 112 k-points): 10 s on 16 vCPUs (AMD EPYC).", "r²SCAN relaxation (26 atoms, 36 k-points, 8 steps): 51 s on 16 vCPUs (AMD EPYC).", "r²SCAN single point with band energies (26 atoms, 36 k-points, bands at 53 k-points): 17 s on 16 vCPUs (AMD EPYC).", "r²SCAN single point with band energies (26 atoms, 36 k-points, bands at 3 k-points): 21 s on 4 vCPUs (AMD EPYC).", "r²SCAN+SOC single point with band energies, 2 runs (26 atoms, 16 k-points): 80 s (bands at 7 k-points) and 5.5 min (with a search for the band edges over many further k-points) on 16 vCPUs (AMD EPYC).", "Together these used 2.3 vCPU-hours."]}}